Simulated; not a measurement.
{"formula": "CrV(PO4)2", "space_group": "P1", "property": "band gap and magnetic moments under pressure", "method": {"name": "r²SCAN+U (U = 1 eV on Cr and 1 eV on V), from cells of slightly less and more volume with the shape and atoms relaxed, at 0 K", "program": "dft", "known_error": "In our tests of r²SCAN on nine mostly stiff crystals without moments, the gap's dE/d ln V was on average 1.0 eV from the measured one and its dE/dP 7 meV per GPa, though a soft crystal's error per GPa can be many times that, and those tests say nothing of a magnet's slopes."}, "notes": ["The remaining notes are on the crystal's structure and ground state.", "In our tests on oxides, the gap in r²SCAN with a U missed measured ones by 0.5 eV on average, and was about as often too wide as too narrow.", "r²SCAN+U can choose the wrong magnetic order, or give one to a crystal that really has none.", "With a U, an order of the d orbitals can distort a crystal far more than it really does."], "caution": "The crystal's structure or ground state is in some doubt; see the notes after the results.", "structure": {"cell": {"a": 8.261, "b": 8.307, "c": 8.317, "alpha": 61.66, "beta": 62.05, "gamma": 62.02}, "sites": [["Cr", "1a", 0, 0, 0], ["Cr", "1a", 0.1423, 0.1399, 0.1419], ["Cr", "1a", 0.6413, 0.6408, 0.6404], ["V", "1a", 0.2851, 0.281, 0.2805], ["V", "1a", 0.4967, 0.5007, 0.5007], ["V", "1a", 0.7847, 0.7805, 0.7814], ["P", "1a", 0.0941, 0.6867, 0.3888], ["P", "1a", 0.1868, 0.5987, 0.8916], ["P", "1a", 0.39, 0.095, 0.6877], ["P", "1a", 0.5976, 0.8894, 0.185], ["P", "1a", 0.6887, 0.3889, 0.0954], ["P", "1a", 0.8908, 0.1857, 0.5975], ["O", "1a", 0.0346, 0.6383, 0.8142], ["O", "1a", 0.0457, 0.2003, 0.3919], ["O", "1a", 0.079, 0.894, 0.235], ["O", "1a", 0.1365, 0.5339, 0.3149], ["O", "1a", 0.1459, 0.7531, 0.9635], ["O", "1a", 0.2002, 0.3921, 0.0465], ["O", "1a", 0.2362, 0.0775, 0.8938], ["O", "1a", 0.2478, 0.6469, 0.4648], ["O", "1a", 0.3165, 0.1372, 0.5326], ["O", "1a", 0.3906, 0.0429, 0.2011], ["O", "1a", 0.3932, 0.5801, 0.7397], ["O", "1a", 0.4625, 0.2498, 0.6494], ["O", "1a", 0.535, 0.3132, 0.135], ["O", "1a", 0.5447, 0.8898, 0.7024], ["O", "1a", 0.5786, 0.7359, 0.3932], ["O", "1a", 0.638, 0.8139, 0.0342], ["O", "1a", 0.6493, 0.459, 0.2498], ["O", "1a", 0.7031, 0.5442, 0.8894], ["O", "1a", 0.7371, 0.392, 0.5796], ["O", "1a", 0.7522, 0.962, 0.147], ["O", "1a", 0.8156, 0.0325, 0.637], ["O", "1a", 0.8884, 0.7029, 0.5421], ["O", "1a", 0.8957, 0.235, 0.0761], ["O", "1a", 0.9644, 0.1447, 0.7517]], "relaxed_in": "r²SCAN+U (U = 1 eV on Cr and 1 eV on V)", "starting_structure": "a calculated one from the Alexandria database"}, "values": {"gap_slope_with_pressure_meV_per_GPa": 35.0, "gap_slope_with_log_volume_eV": -5.63, "least_direct_gap_slope_with_log_volume_eV": -5.78, "log_moment_slope_with_log_volume": 0.27, "hydrostatic_bulk_modulus_GPa": 161}, "ground_state": {"method": "r²SCAN+U", "program": "dft", "energy_above_hull_meV_per_atom": 57, "band_gap_eV": 0.92, "magnetic_order": "ferrimagnetic", "kind_of_order_is_decided_in_this_method": false}, "notes_on_the_results": {"notes": ["With 2% less and more volume (steps of 0.02 in ln V), and the shape and atoms relaxed, in the same magnetic order, the pressure changes by +3.37 and −3.07 GPa, which is a bulk modulus of 161 GPa. Each 1% of volume changes a by 0.37%, b by 0.40% and c by 0.40%, and the angles too.", "The r²SCAN+U gap changes by +114 meV when squeezed and by −112 meV when stretched, so dE/d ln V is −5.63 eV and dE/dP is 35.0 meV per GPa.", "The least direct gap changes by +117 meV when squeezed and by −114 meV when stretched, so its dE/d ln V is −5.78 eV and its dE/dP is 35.9 meV per GPa.", "The integral of the spin density's size, which is 0.43 μB per atom, changes by −0.53% when squeezed and by +0.56% when stretched, so d ln m/d ln V is 0.27. The net moment doesn't change.", "The remaining notes are on the crystal's structure and ground state.", "The crystal's structure is within 0.1 Å of space group R3.", "The crystal's relaxation began in space group R3 with 36 atoms in the primitive cell, and didn't keep that symmetry.", "The magnetic order is undecided, since the lowest states are too close to rank with confidence.", "The gap depends on the order: in r²SCAN+U and on the same k-points, another state, with opposed spins and no net moment, has a gap that is 0.05 eV wider."]}, "run_times": {"this_property": ["r²SCAN+U relaxation in a fixed cell, 9 runs (36 atoms, 5×5×5 k-mesh, spin-polarised): from 4.2 min (1 step) to 79 min (17 steps) on 16 vCPUs (Intel Xeon), summing to 3.4 h.", "r²SCAN+U single point with band energies, 3 runs (36 atoms, 5×5×5 k-mesh, bands at 52 k-points, spin-polarised): 88 s to 4.8 min each on 16 vCPUs, summing to 10 min.", "Together these used 57 vCPU-hours."]}}